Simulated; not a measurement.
{"formula": "InN", "space_group": "P6_3mc", "property": "a dopant's or impurity's charge states, levels and formation energy", "of": {"defect": "interstitial Ti"}, "series": ["Guests between the atoms in InN (P6_3mc)", "Ti between the atoms in different crystals"], "results": {"r²SCAN": {"method": {"name": "r²SCAN supercell at one k-point, searched from several starting structures in PBEsol, corrected for its size, and set against HSE06's band edges, with the energies of the states that are stable or nearly so from a larger supercell of 140 atoms at four k-points", "program": "VASP 6.6.1 for the supercells and the alignment of the band edges, and our DFT code for the host's permittivities, gap in HSE06 and competing phases, with our own scripts for the search, the relaxations and the size correction", "known_error": "As it's run here, against 10 measured levels of interstitials (all in Si or Ge), this method was 0.08 eV off on average, or 7% of the gap (18% at worst), where guessing mid-gap is 27% off. Any that it didn't find in the gap (2) count as at its edge. That passed our mark. For impurities of all sorts it missed our pass mark in Ge, since it lacked over a fifth of the levels and it often mistook the change from one guest to another: 29 levels were 24% of the gap off on average, and mostly too high. The tests of the method as it's run here weren't blind: the calculation, and our rules for which values count, were refined after results on those cases had been seen, though nothing was fitted to them. Formation energies were checked only for 8 interstitial 3d metals in Si, and were 0.43 eV (16%) from measured ones on average, and mostly too low.", "formation_energies": "They are VASP's, all lowered by 0.21 eV, which is our DFT code's difference from it on single points at a charge of +4, each with its own elements. That is because VASP's PAW files here are lighter."}, "values": {"host_band_gap_in_HSE06_eV": 0.68, "stable_charges": [4, 3, 2, 1, 0], "further_charges_may_be_stable": true, "transition_levels": [{"charges": "+4/+3", "rests_on": "a hydrogen-like model with r²SCAN's band mass", "above_valence_band_eV": 0.59, "below_conduction_band_eV": 0.09, "kind": "shallow donor"}, {"charges": "+3/+2", "rests_on": "a hydrogen-like model with r²SCAN's band mass", "above_valence_band_eV": 0.63, "below_conduction_band_eV": 0.05, "kind": "shallow donor"}, {"charges": "+2/+1", "rests_on": "a hydrogen-like model with r²SCAN's band mass", "above_valence_band_eV": 0.66, "below_conduction_band_eV": 0.02, "kind": "shallow donor"}, {"charges": "+1/0", "rests_on": "a hydrogen-like model with r²SCAN's band mass", "above_valence_band_eV": 0.67, "below_conduction_band_eV": 0.01, "kind": "shallow donor"}], "formation_energy_with_fermi_level_at_valence_band_top_eV": {"+4": -0.04, "+3": 0.55, "+2": 1.18, "+1": 1.84, "0": 2.51}, "formation_energy_with_fermi_level_in_mid_gap_eV": 1.32, "growth_for_these_energies": {"chemical_potentials_from_elements_at_0_K_eV": {"Ti": -3.77}, "in_equilibrium_with": ["elemental In", "solid Ti₈N₉ from our own calculations"]}}, "bader_charges": {"method": "Bader's partition of r²SCAN's density in our DFT code, on VASP's structures and spins, in units of e. They are usually much smaller than formal charges.", "by_the_cell's_charge": {"+4": {"guest": 1.96, "nearest_neighbours": [{"element": "N", "count": 4, "mean_charge": -1.55, "in_the_perfect_crystal": -1.55}]}}}, "second_code": {"method": "Our DFT code repeated the stable states in r²SCAN as single points on VASP's structures and spins, with its own PAW files and its own energies of the elements. It then searched each for a lower electronic state, with the spin free and the atoms held. The structures, the band edges, any change in a larger supercell and any hydrogen-like estimate are taken from the first calculation, so those aren't checked.", "formation_energy_from_the_elements_in_mid_gap": {"VASP_eV": -2.24, "dft_eV": -2.45, "difference_as_percent": -9.6}, "search_by_charge": {"+4": "It found no state more than 0.05 eV lower."}}}, "HSE06": {"method": {"name": "HSE06 supercell at one k-point, with the atoms relaxed from where r²SCAN left them after a search in PBEsol, and corrected for its size, with r²SCAN's changes of energy in a larger supercell of 140 atoms at four k-points", "program": "Our DFT code, after the semilocal runs in VASP 6.6.1, with our own scripts for the search, the relaxations and the size correction", "known_error": "As it's run here, against 9 measured levels of interstitials (all in Si or Ge), this method was 0.13 eV off on average, or 12% of the gap (28% at worst), where guessing mid-gap is 26% off. Any that it didn't find in the gap (2) count as at its edge. That missed our pass mark, since it lacked over a fifth of the levels. It gave no value for 1 more. For impurities of all sorts it missed our pass mark in Ge, since it lacked over a fifth of the levels and it often mistook the change from one guest to another: 30 levels were 24% of the gap off on average, and mostly too high. The tests of the method as it's run here weren't blind: the calculation, and our rules for which values count, were refined after results on those cases had been seen, though nothing was fitted to them."}, "values": {"host_band_gap_eV": 0.68, "stable_charges": [4, 3, 2, 1, 0], "further_charges_may_be_stable": true, "transition_levels": [{"charges": "+4/+3", "rests_on": "a hydrogen-like model with r²SCAN's band mass", "above_valence_band_eV": 0.59, "below_conduction_band_eV": 0.09, "kind": "shallow donor"}, {"charges": "+3/+2", "rests_on": "a hydrogen-like model with r²SCAN's band mass", "above_valence_band_eV": 0.63, "below_conduction_band_eV": 0.05, "kind": "shallow donor"}, {"charges": "+2/+1", "rests_on": "a hydrogen-like model with r²SCAN's band mass", "above_valence_band_eV": 0.66, "below_conduction_band_eV": 0.02, "kind": "shallow donor"}, {"charges": "+1/0", "rests_on": "a hydrogen-like model with r²SCAN's band mass", "above_valence_band_eV": 0.68, "below_conduction_band_eV": 0.0, "kind": "shallow donor"}]}}, "DD-RSH-CAM": {"method": {"name": "DD-RSH-CAM supercell at one k-point, with the atoms relaxed from where r²SCAN left them after a search in PBEsol, and also from where the other hybrid did, and corrected for its size, with r²SCAN's changes of energy in a larger supercell of 140 atoms at four k-points", "program": "Our DFT code, after the semilocal runs in VASP 6.6.1, with our own scripts for the search, the relaxations and the size correction", "known_error": "As it's run here, against 9 measured levels of interstitials (all in Si or Ge), this method was 0.23 eV off on average, or 20% of the gap (54% at worst), and mostly too high, where guessing mid-gap is 26% off. Any that it didn't find in the gap (2) count as at its edge. That missed our pass mark, since it lacked over a fifth of the levels. It gave no value for 1 more. For impurities of all sorts it missed our pass mark in Ge, since it lacked over a fifth of the levels and it often mistook the change from one guest to another: 30 levels were 23% of the gap off on average, and mostly too high. The tests of the method as it's run here weren't blind: the calculation, and our rules for which values count, were refined after results on those cases had been seen, though nothing was fitted to them."}, "values": {"host_band_gap_eV": 0.68, "stable_charges": [4, 3, 2, 1, 0], "further_charges_may_be_stable": true, "transition_levels": [{"charges": "+4/+3", "rests_on": "a hydrogen-like model with r²SCAN's band mass", "above_valence_band_eV": 0.6, "below_conduction_band_eV": 0.09, "kind": "shallow donor"}, {"charges": "+3/+2", "rests_on": "a hydrogen-like model with r²SCAN's band mass", "above_valence_band_eV": 0.63, "below_conduction_band_eV": 0.05, "kind": "shallow donor"}, {"charges": "+2/+1", "rests_on": "a hydrogen-like model with r²SCAN's band mass", "above_valence_band_eV": 0.66, "below_conduction_band_eV": 0.02, "kind": "shallow donor"}, {"charges": "+1/0", "rests_on": "a hydrogen-like model with r²SCAN's band mass", "above_valence_band_eV": 0.68, "below_conduction_band_eV": 0.0, "kind": "shallow donor"}]}}}, "agreement": "The functionals r²SCAN, HSE06 and DD-RSH-CAM agree that this defect can turn positive (a donor level), and that it is stable at a charge of +4, +3, +2, +1 and 0. A level counts here however deep it is, and needn't dope the crystal. Further charges may be stable in each. Of the levels that can be compared, (+4/+3) differs most: r²SCAN, HSE06 and DD-RSH-CAM make it shallow by the same hydrogen-like model, and differ by 1% of the gap. These results aren't independent: the hybrids start from r²SCAN's structures and spins, or from each other's, and try no other charge, and r²SCAN takes HSE06's band edges.", "formation_energy_from_the_elements_in_mid_gap": {"about": "The guest comes from its element at 0 K, and any atom that it replaces returns to its own, so no compound limits their chemical potentials. The Fermi level is in the middle of HSE06's gap, and each method has its own lowest charge there. The elements have r²SCAN's structures and magnetic orders in each method, but for weak moments and moves worth under 0.05 eV, and any change that r²SCAN found in a larger supercell is added in each. Unless it's noted otherwise, the r²SCAN and rev-vdW-DF2 values are VASP's, shifted by our DFT code's difference from it on single points in r²SCAN. The HSE06 value comes from the same code and supercells as its levels, with no dispersion forces. The rev-vdW-DF2 value comes from single points in VASP on r²SCAN's structures and spins, at each charge within 0.5 eV of the lowest in r²SCAN. HSE06's and rev-vdW-DF2's formation energies haven't been checked against measurements. HSE06's value rests on elemental Ti, and a hybrid is poorly suited to a metal with partly filled d bands. The shift of VASP's values is 0.21 eV downwards.", "r²SCAN": {"program": "VASP, shifted towards our DFT code", "charge": 4, "energy_eV": -2.45}, "HSE06": {"program": "our DFT code", "charge": 4, "energy_eV": -2.33, "by_charge_with_fermi_level_at_valence_band_top_eV": {"+4": -3.68}}, "rev-vdW-DF2": {"program": "VASP, shifted towards our DFT code", "charge": 4, "energy_eV": -2.17}, "agreement": {"on_the_sign": "they agree", "spread_eV": 0.28, "spread_as_percent_of_the_mean_size": 12}}, "explaining_quantities": {"about": "These are for the first supercell, and the charges that came out stable, except those whose energy is only an estimate. Each functional relaxes from the last one's structure, and stops once it's predicted to gain under 8 meV more (16 in r²SCAN, after its first step), so distances may be a few hundredths of an Å off its own minimum, or still the last one's. One k-point can split bonds that should be equal, by as much as 6% for a soft centre in a narrow gap, and so a splitting of that size doesn't show a real distortion. A guest's move off its site may be false too. Orbitals are Kohn–Sham ones at the supercell's one k-point, which misses the band edges, and count from that functional's own valence-band top with no correction for the cell's charge, so they aren't transition levels. The nearest atoms needn't all be bonded.", "host_band_edges_on_r²SCAN's_structure_with_the_mean_potentials_aligned": {"r²SCAN": {"valence_band_top_eV": 0.0, "conduction_band_bottom_eV": 0.08}, "HSE06": {"valence_band_top_eV": -0.49, "conduction_band_bottom_eV": 0.19}}, "host_static_permittivity_in_HSE06_principal_values": [12.0, 12.0, 13.5], "r²SCAN": {"moments_and_shares": "within VASP's atomic spheres", "by_charge": {"+4": {"nearest_atoms_Å": {"N": [1.9, 1.97, 1.98, 1.99]}, "largest_move_of_a_host_atom_Å": 1.76, "the_cell's_moment_μB": 0, "highest_filled_orbital": {"eV": -0.29, "percent_on_the_guest": 0}, "lowest_empty_orbital": {"eV": 1.08, "percent_on_the_guest": 3}}}}, "HSE06": {"moments_and_shares": "Hirshfeld's and Voronoi's, in our DFT code", "by_charge": {"+4": {"nearest_atoms_Å": {"N": [1.88, 1.96, 1.97, 1.99]}, "largest_move_of_a_host_atom_Å": 1.78, "the_cell's_moment_μB": 0, "highest_filled_orbital": {"eV": -0.32, "percent_on_the_guest": 0}, "lowest_empty_orbital": {"eV": 1.7, "percent_on_the_guest": 2}}}}, "DD-RSH-CAM": {"moments_and_shares": "Hirshfeld's and Voronoi's, in our DFT code", "by_charge": {"+4": {"nearest_atoms_Å": {"N": [1.88, 1.95, 1.96, 1.98]}, "largest_move_of_a_host_atom_Å": 1.78, "the_cell's_moment_μB": 0, "highest_filled_orbital": {"eV": -0.34, "percent_on_the_guest": 0}, "lowest_empty_orbital": {"eV": 1.88, "percent_on_the_guest": 2}}}}}, "structure": {"host": {"relaxed_in": "r²SCAN", "relaxed_by": "our DFT code", "cell": {"a": 3.547, "c": 5.722}, "sites": [["In", "2b", "1/3", "2/3", 0], ["N", "2b", "1/3", "2/3", 0.3794]], "starting_structure": "a measured one from the Crystallography Open Database"}, "defect_in_r²SCAN": {"supercell_vectors_Å": [[10.642, 0.0, 0.0], [5.321, 9.217, 0.0], [0.0, 0.0, 11.444]], "the_16_nearest_atoms_from_the_guest_by_charge_Å": {"+4": [["N", 1.6, 0.92, 0.45], ["N", -0.14, -1.88, 0.57], ["N", -1.71, 0.82, 0.57], ["N", -0.06, -0.03, -1.99], ["In", -1.29, -0.74, 2.31], ["In", 1.88, 1.09, -1.8], ["In", -1.99, 1.05, -1.79], ["In", -0.09, -2.24, -1.8], ["In", 3.4, -0.07, 1.25], ["In", 1.64, 2.98, 1.25], ["In", 1.67, -3.09, 1.27], ["In", -1.84, 2.99, 1.28], ["N", -0.13, -0.07, 3.91], ["In", -1.94, -3.27, 1.1], ["In", -3.81, -0.04, 1.1], ["N", -0.1, 4.02, 0.57]]}}}, "notes": {"on all the methods": ["Charges from +4 to +2 were calculated, in a supercell of 72 atoms whose images lie 10.6 Å apart. There, at one mean-value k-point, away from Γ, VASP relaxed 20 defect structures with PBEsol, and then, with r²SCAN, the best at each charge that the defect held. A relaxation stops, often at its first step in the second functional, once it is predicted to gain under 4 meV more in the first or 8 meV in the second (16 after its first step), and that gain is counted. One that runs out of steps may have up to 50 meV left. The size correction (after Kumagai and Oba) uses a static permittivity of 12.0 to 13.5 by axis, from our DFT code's perturbation theory with HSE06. That permittivity may not be converged. Of the structures in PBEsol, 12 began from random places, at a charge of +4. Where PBEsol left other forms near the best there, the lowest few were relaxed in r²SCAN too. That stage, with its finds carried to nearby charges, lowered the first supercell's own state by 0.27 eV at +4.", "Only its likeliest places and some random ones were calculated, so a lower one may have been missed.", "A guest that takes a host atom's site, and leaves that atom between the others, can count as this defect too, but the search often misses such forms. The values aren't compared with those of the two as separate defects, which may cost less.", "With so narrow a gap in r²SCAN the bands are far from parabolic, so the band mass is rough, and so is a shallow level's depth.", "Only the nearest neighbours are listed, so longer bonds may be left out.", "Every value leaves out spin–orbit coupling.", "The host was relaxed with its symmetry kept. On a coarser k-mesh that both codes took, VASP's gap with the supercell's PAW files differs from our DFT code's in HSE06 by −0.010 eV (−1.4%), and in DD-RSH-CAM by +0.002 eV (+0.3%).", "DD-RSH-CAM's share of exact exchange comes from the electronic permittivity in HSE06, since r²SCAN nearly closes the gap, and wasn't made self-consistent. Fitted to the screening in the random-phase approximation on r²SCAN's bands, its inverse range is 1.35 Å⁻¹.", "The search can still miss a lower structure. In 91 settled defects of a random sample, twelve further random starting structures at each charge that they held lowered the least energy at some Fermi level by over 0.1 eV in 11, in r²SCAN's first supercell. The median of those falls was 0.4 eV (17% of the gap), and the largest 1.9 eV. Counting unstable charges too, 27 of 424 states fell by over 0.1 eV. This record's values include no such further random structures.", "At a charge of +4, the stage with random starts replaced the search's earlier state, for a gain of under 0.5 eV. That earlier state didn't go on to any larger supercell or hybrid, where it could be the lower. ", "To scale any error here, 0.1 eV is 15% of this crystal's gap in HSE06. The tests and other runs of ours that the methods' notes cite mostly used earlier builds of the programs."], "on r²SCAN": ["Aligned by the mean electrostatic potential, HSE06's valence-band top lies 0.49 eV below r²SCAN's, and its conduction-band bottom 0.11 eV above r²SCAN's, whose gap is 0.08 eV with the supercell's settings. Unless it is said below, a deep level stays put while those edges move, so its depth changes by that edge's shift.", "With r²SCAN, VASP also relaxed the states that are stable or nearly so in a larger supercell, of 140 atoms whose images lie 13.6 Å apart, and corrected them likewise. That changed their energies by +0.02 eV at +4. In that cell they and the perfect crystal were last relaxed with four k-points in place of one, which by itself changed their energies by up to 0.01 eV. The results include those changes, while the structures are the first cell's. Any other charge takes the change of the nearest one that was repeated. Counting from the valence-band top, the first cell alone gave (+4/+3) shallow, about 0.086 eV from the conduction-band bottom by a hydrogen-like model; (+3/+2) shallow, about 0.048 eV from the conduction-band bottom by a hydrogen-like model; (+2/+1) shallow, about 0.021 eV from the conduction-band bottom by a hydrogen-like model; (+1/0) shallow, under 0.01 eV from the conduction-band bottom by a hydrogen-like model.", "The level (+4/+3) is shallow: no deeper state of its electron was found by a search that began in PBEsol, and a hydrogen-like model with a calculated band mass of 0.062 free-electron masses binds it by roughly 0.086 eV. The level (+3/+2) is shallow: no deeper state of its electron was found by a search that began in PBEsol, and a hydrogen-like model with a calculated band mass of 0.062 free-electron masses binds it by roughly 0.048 eV. The level (+2/+1) is shallow: no supercell had that charge, and a hydrogen-like model with a calculated band mass of 0.062 free-electron masses binds it by roughly 0.021 eV. The level (+1/0) is shallow: no supercell had that charge, and a hydrogen-like model with a calculated band mass of 0.062 free-electron masses binds it by under 0.01 eV.", "At a charge of +4, it has 4 N at 1.90 to 1.99 Å, and one In atom has moved 1.8 Å away from it.", "By these energies the crystal can't form from N₂ at 1000 K and 1 bar (−1.03 eV for N), so the growth that needs the least of that gas is taken, whether or not it is the best. From its element at 0 K, whatever else that would form, it costs 3.77 eV less.", "Where Ti has a partly filled d or f shell, its levels are less sure, since r²SCAN misplaces such a shell. No run was made at a charge of +1 and 0, so a deeper state there isn't ruled out. No run was made at a negative charge, since the search stops where PBEsol shows no level of the defect's own for more electrons, so such a state isn't ruled out.", "With the Fermi level less than 0.01 eV above the valence-band top its energy is below zero, so it would form until it had pushed the Fermi level back.", "The size correction reaches 2.7 eV in the first supercell, so the energy at a charge of +4 is less sure.", "The chemical potentials rest on energies at 0 K in r²SCAN, by our DFT code, of the elements, the host and any competing phases, each relaxed within its symmetry and searched for lower magnetic states in small cells. Those phases were picked from lists of known and predicted crystals by earlier calculations and learned potentials' estimates, so one may have been missed. Unmeasured cells that seem to be only the host with a little of the guest weren't counted.", "The potentials depend on a compound of which our lists have no measured structure. If it isn't really so stable, the defect would usually cost less."], "on HSE06": ["Our DFT code then relaxed the perfect cell and two of the defect's structures in HSE06, on the same lattice. The perfect cell's atoms hardly moved. The valence-band top and the gap of 0.68 eV are HSE06's by our DFT code for the crystal's own cell, whose atoms were relaxed likewise, but on a k-mesh and with its symmetry kept. That hardly changed the gap.", "At each structure's end our DFT code searched for a lower electronic state, with the net spin free. The atoms were held in that search, so it can miss a state that is lower only once they have moved. For the states that count it found none more than 0.03 eV lower.", "With r²SCAN, VASP also relaxed the states that are stable or nearly so in a larger supercell, of 140 atoms whose images lie 13.6 Å apart, and corrected them likewise. That changed their energies by +0.02 eV at +4. In that cell they and the perfect crystal were last relaxed with four k-points in place of one, which by itself changed their energies by up to 0.01 eV. HSE06 wasn't run in that cell, and its energies at those charges are given the same changes. Any other charge takes the change of the nearest one that was repeated.", "As the Fermi level rises through the gap, the defect's charge goes from +4 to +3, then +2, then +1, then 0. (+4/+3) is shallow: no deeper state of its electron was found, and a hydrogen-like model with a calculated band mass of 0.062 free-electron masses binds it by roughly 0.086 eV. (+3/+2) is shallow: no deeper state of its electron was found, and a hydrogen-like model with a calculated band mass of 0.062 free-electron masses binds it by roughly 0.048 eV. (+2/+1) is shallow: no supercell had that charge, and a hydrogen-like model with a calculated band mass of 0.062 free-electron masses binds it by roughly 0.021 eV. (+1/0) is shallow: no supercell had that charge, and a hydrogen-like model with a calculated band mass of 0.062 free-electron masses binds it by under 0.01 eV. No negative state was found to be stable in the gap.", "Counting from the valence-band top, the study from r²SCAN's energies, in the same gap, has (+4/+3) shallow, about 0.086 eV from the conduction-band bottom by a hydrogen-like model; (+3/+2) shallow, about 0.048 eV from the conduction-band bottom by a hydrogen-like model; (+2/+1) shallow, about 0.021 eV from the conduction-band bottom by a hydrogen-like model; (+1/0) shallow, under 0.01 eV from the conduction-band bottom by a hydrogen-like model.", "At a charge of +4, it has 4 N at 1.88 to 1.99 Å, and one In atom has moved 1.8 Å away from it.", "The defect's own relaxation in HSE06 gained 0.03 eV at +4 and 0.29 eV at +3.", "Where Ti has a partly filled d or f shell, its levels are less sure, since its starting structures and spins come from semilocal functionals, and a hybrid too can misplace such a shell. No run was made at a charge of +1 and 0, so a deeper state there isn't ruled out. No run was made at a negative charge, since the search stops where PBEsol shows no level of the defect's own for more electrons, so such a state isn't ruled out.", "A shallow level's depth isn't the hybrid's own, since the model takes the mass and permittivity that the study in r²SCAN used."], "on DD-RSH-CAM": ["Our DFT code then relaxed the perfect cell and three of the defect's structures in DD-RSH-CAM, on the same lattice. The perfect cell's atoms hardly moved. The valence-band top and the gap of 0.68 eV are DD-RSH-CAM's by our DFT code for the crystal's own cell, whose atoms were relaxed likewise, but on a k-mesh and with its symmetry kept. That hardly changed the gap. DD-RSH-CAM's share of exact exchange falls from 100% at short range to 14% at long range, which is the inverse of the crystal's electronic permittivity, and is half way between at 0.4 Å.", "At each structure's end our DFT code searched for a lower electronic state, with the net spin free. The atoms were held in that search, so it can miss a state that is lower only once they have moved. For the states that count it found none more than 0.03 eV lower.", "At a charge of +3 the defect was also relaxed from the structure and spin that it has in HSE06, which gave the state that counts, whose gain on relaxing is from there.", "With r²SCAN, VASP also relaxed the states that are stable or nearly so in a larger supercell, of 140 atoms whose images lie 13.6 Å apart, and corrected them likewise. That changed their energies by +0.02 eV at +4. In that cell they and the perfect crystal were last relaxed with four k-points in place of one, which by itself changed their energies by up to 0.01 eV. DD-RSH-CAM wasn't run in that cell, and its energies at those charges are given the same changes. Any other charge takes the change of the nearest one that was repeated.", "As the Fermi level rises through the gap, the defect's charge goes from +4 to +3, then +2, then +1, then 0. (+4/+3) is shallow: no deeper state of its electron was found, and a hydrogen-like model with a calculated band mass of 0.062 free-electron masses binds it by roughly 0.086 eV. (+3/+2) is shallow: no deeper state of its electron was found, and a hydrogen-like model with a calculated band mass of 0.062 free-electron masses binds it by roughly 0.048 eV. (+2/+1) is shallow: no supercell had that charge, and a hydrogen-like model with a calculated band mass of 0.062 free-electron masses binds it by roughly 0.021 eV. (+1/0) is shallow: no supercell had that charge, and a hydrogen-like model with a calculated band mass of 0.062 free-electron masses binds it by under 0.01 eV. No negative state was found to be stable in the gap.", "Counting from the valence-band top, the study from r²SCAN's energies, in HSE06's gap of 0.7 eV, has (+4/+3) shallow, about 0.086 eV from the conduction-band bottom by a hydrogen-like model; (+3/+2) shallow, about 0.048 eV from the conduction-band bottom by a hydrogen-like model; (+2/+1) shallow, about 0.021 eV from the conduction-band bottom by a hydrogen-like model; (+1/0) shallow, under 0.01 eV from the conduction-band bottom by a hydrogen-like model.", "At a charge of +4, it has 4 N at 1.88 to 1.98 Å, and one In atom has moved 1.8 Å away from it.", "The defect's own relaxation in DD-RSH-CAM gained 0.04 eV at +4 and 0.00 eV at +3.", "Where Ti has a partly filled d or f shell, its levels are less sure, since its starting structures and spins come from semilocal functionals, and a hybrid too can misplace such a shell. No run was made at a charge of +1 and 0, so a deeper state there isn't ruled out. No run was made at a negative charge, since the search stops where PBEsol shows no level of the defect's own for more electrons, so such a state isn't ruled out.", "A shallow level's depth isn't the hybrid's own, since the model takes the mass and permittivity that the study in r²SCAN used."]}, "run_times": ["HSE06 single point, with a search for lower states, in our DFT code (72 atoms): 283 s on 8 vCPUs (AMD EPYC).", "HSE06 relaxation, with a search for lower states, in our DFT code, 3 runs (72 to 73 atoms): 118 to 2,052 s each on 8 vCPUs (AMD EPYC).", "HSE06 band edges of the host in our DFT code (4 atoms): 7 s on 16 vCPUs (AMD EPYC).", "HSE06 relaxation of the host's own cell in our DFT code (4 atoms): 11 s on 8 vCPUs (AMD EPYC).", "DD-RSH-CAM single point, with a search for lower states, in our DFT code (72 atoms): 389 s on 8 vCPUs (AMD EPYC).", "DD-RSH-CAM relaxation, with a search for lower states, in our DFT code, 4 runs (72 to 73 atoms): 257 to 1,330 s each on 8 vCPUs (AMD EPYC).", "DD-RSH-CAM band edges of the host in our DFT code, 2 runs (4 atoms): 10 to 19 s each on 16 vCPUs (AMD EPYC, Intel Xeon).", "DD-RSH-CAM relaxation of the host's own cell in our DFT code (4 atoms): 12 s on 8 vCPUs (AMD EPYC).", "HSE06 single point of a reference in our DFT code (2 atoms): 49 s on 8 vCPUs (Intel Xeon).", "r²SCAN single point, with a search for lower states, in our DFT code, 2 runs (72 to 73 atoms): 39 to 43 s each on 8 vCPUs (AMD EPYC).", "r²SCAN single point of a reference in our DFT code (2 atoms): 10 s on 8 vCPUs (AMD EPYC)."]}